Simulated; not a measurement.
{"formula": "Cu2NiSn3S8", "space_group": "R-3m", "property": "electric field gradients and quadrupole couplings", "method": {"name": "r²SCAN", "program": "our DFT code", "known_error": "In our tests on 74 crystals, none a known magnet or with a U, 83 quadrupole couplings lay typically 10% from the measured ones, but small ones can be far off, and in four salts with nearly degenerate d orbitals Fe's Mössbauer splittings were mostly 1.6 to 3 times too large."}, "notes": ["The gradients are for atoms at rest. Vzz is the tensor's principal value of largest size. A coupling is the size of eQVzz/h, for the isotope's tabulated quadrupole moment Q (Stone, IAEA, INDC(NDS)-0833, 2021). A site's number counts its element's sites in the structure's order.", "Spin–orbit coupling is left out, which can move the gradients at and beside Sn. In our tests it moved some heavy elements' by next to nothing, and Bi's in Bi₂Se₃ by over half.", "The gradient at Ni is less sure than the known error says. In our repeats of gradients over 0.3 × 10²¹ V/m² that passed our other checks, our DFT code's and VASP's sizes differed by over a quarter at 17 of 48 sites of Ni and 12 of 44 of Ir, against 4% of all others.", "The remaining notes are on the crystal's structure and ground state.", "r²SCAN can choose the wrong magnetic order, or give one to a crystal that really has none."], "caution": "The crystal's structure or ground state is in some doubt; see the notes after the results.", "structure": {"cell": {"a": 7.336, "c": 17.683}, "sites": [["Cu", "6c", 0, 0, 0.3849], ["Ni", "3a", 0, 0, 0], ["Sn", "9d", 0.5, 0, 0.5], ["S", "6c", 0, 0, 0.2516], ["S", "18h", 0.1569, 0.8431, 0.0811]], "relaxed_in": "r²SCAN", "starting_structure": "a calculated one from the Materials Project"}, "values": {"sites": {"Cu": {"Vzz_1e21_V_per_m2": 0.5, "asymmetry": 0.24, "Vzz_axis": "along c (towards a neighbouring S)", "isotope": "63Cu", "quadrupole_coupling_size_MHz": 2.65, "highest_NQR_line_MHz": 1.34}, "Ni": {"Vzz_1e21_V_per_m2": -0.2, "asymmetry": 0.13, "isotope": "61Ni", "quadrupole_coupling_size_MHz": 0.791, "highest_NQR_line_MHz": 0.397}, "Sn": {"Vzz_1e21_V_per_m2": 4.63, "asymmetry": 0.47}, "S1": {"Vzz_1e21_V_per_m2": -0.42, "asymmetry": 0.03, "isotope": "33S", "quadrupole_coupling_size_MHz": 0.703, "highest_NQR_line_MHz": 0.351}, "S2": {"Vzz_1e21_V_per_m2": -5.04, "asymmetry": 0.38, "isotope": "33S", "quadrupole_coupling_size_MHz": 8.46, "highest_NQR_line_MHz": 4.33}}}, "ground_state": {"method": "r²SCAN", "program": "our DFT code", "energy_above_hull_meV_per_atom": 0, "magnetic_order": "antiferromagnetic"}, "notes_on_the_results": {"notes": ["By Löwdin's projections, Cu's d orbitals hold 9.76 electrons, and dxy + dx²−y² − (dxz + dyz)/2 − dz² is −0.04, with z along the axis of Vzz. These counts move charge from anions to cations, so they compare only between sites with like neighbours, and to about 0.03 electron. A positive imbalance makes Vzz more positive, but uneven p orbitals, which aren't counted, often outweigh it.", "The gradients are those of the magnetic state, whose order, uneven filling of the orbitals or slight distortion can give a site a gradient or an asymmetry that the structure's symmetry forbids. Where it makes a site's atoms differ, the largest is given. Vzz runs from −5.04 to −4.88 at S2. An NQR line leaves out the hyperfine field of that order, which would split it.", "The remaining notes are on the crystal's structure and ground state.", "Without a U, the gap in r²SCAN of a compound with moments on an open d shell can be several times too narrow."]}, "run_times": {"this_property": ["Our DFT code, r²SCAN single point with electric field gradients (28 atoms, 72 k-points, spin-polarised): 29 s on 16 vCPUs (AMD EPYC).", "Our DFT code, r²SCAN single point (28 atoms, 72 k-points, spin-polarised): 48 s on 16 vCPUs (AMD EPYC).", "Together these used 21 vCPU-minutes."]}}